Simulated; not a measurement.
{"formula": "VW6Mo5", "space_group": "Immm", "property": "Bader charges", "method": {"name": "r²SCAN, with Bader's analysis of the density", "program": "our DFT code", "known_error": "In our tests on over 100 crystals, our DFT code's and VASP's mean charges of an element differed by 0.01 e in the median, and by about 0.3 e at most, in perchlorates, where our DFT code's match a calculation with all the electrons."}, "notes": ["Sites are numbered by element in the order of the structure's list, and are given only where an element's atoms differ by 0.05 e or more.", "A Bader charge is not an oxidation state: in a salt it's usually smaller, and in an alloy it also counts how the atoms share the space.", "Our own script averages the atoms' charges, and gives any maximum of the density on a bond between two like atoms of a non-metal or metalloid to those atoms.", "Electrons between the atoms, as in an electride, count as an atom's unless the density has a maximum there.", "The values leave out spin–orbit coupling."], "structure": {"cell": {"a": 4.45, "b": 6.285, "c": 13.346}, "sites": [["V", "2a", 0, 0, 0], ["W", "4h", 0, 0.2525, 0.5], ["W", "8l", 0, 0.2487, 0.1657], ["Mo", "2d", 0.5, 0, 0.5], ["Mo", "4i", 0, 0, 0.3334], ["Mo", "4j", 0.5, 0, 0.1659]], "relaxed_in": "r²SCAN", "starting_structure": "a calculated one from the Alexandria database"}, "values": {"mean_charges_e": {"V": 0.83, "W": -0.17, "Mo": 0.04}, "charges_of_unlike_sites_e": {"W1": -0.21, "W2": -0.15}, "mean_basin_volumes_Å3": {"V": 10.2, "W": 16.9, "Mo": 15.0}}, "ground_state": {"method": "r²SCAN", "program": "our DFT code", "energy_above_hull_meV_per_atom": 7, "magnetic_order": "none"}, "run_times": {"this_property": ["Our DFT code, r²SCAN single point with Bader charges (12 atoms, 480 k-points): 74 s on 4 vCPUs (AMD EPYC)."]}}